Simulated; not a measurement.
{"material": "amorphous InGaZnO₄", "defect": "Zn vacancy", "method": "These results are calculated by density functional theory, in the hybrid HSE06 unless a key names another functional. The film is modelled by 6 periodic cells, with no surface, which were chosen from 8 for a low energy and a wide gap. First the learned potential PET-MAD-S 1.6 quenched them from the melt at about 60 K/ps, with springs to keep hot anions from pairing. r²SCAN then aged each by keeping whichever of over 100 local disturbances lowered it, and r²SCAN+rVV10 relaxed it to zero stress. Plain r²SCAN then relaxed its atoms once more. Each site is a random Zn atom of a cell. The film only relaxes about the defect, and isn't melted or annealed with it. The search can move the defect by a bond or more, and to another place at each charge. Our plane-wave PAW DFT code relaxed each charge at fixed volume and spin, first in r²SCAN (500 eV) from distorted starts and from the neighbouring charges' structures, and then in HSE06 (450 eV) from the best of those, at the k-point (¼, ¼, ¼), with Γ too for the band edges. Spin–orbit coupling and zero-point motion are left out. Charged cells have Kumagai and Oba's correction, and vertical levels that of Gake et al., both in our own code, with the film's dielectric constants from perturbation theory in r²SCAN, at Γ in one to three of its cells.", "known_error": "In our tests, mostly on vacancies, H and main-group guests in oxides and nitrides, a site's thermodynamic level in HSE06 moved by 0.05 eV in VASP at the same structures (root mean square), by 0.2 in a cell four times as large, and by 0.2 with 60% more starts, which moved a mean of six sites by 0.1. Most hardly moved, and a few by 1 eV or more. Those starts moved HSE06's vertical levels by 0.4 eV, and formation energies in both HSE06 and r²SCAN by 0.2, apart from two sites in Si₃N₄. Where we compared them, HSE06's gaps of such cells lay from about 1.5 eV under measured ones (SiO₂ and AlN) to about 1 over (Nb₂O₅), so whether a level near an edge is in a real film's gap isn't settled.", "check_against_measurements": "In HSE06, eleven vertical levels in amorphous oxides were 0.9 eV from measured absorption, photoemission and detrapping energies (root mean square), which misses our bar of 0.6, though an absorption also has the attraction that these leave out. The error in a change was 1.2 eV, against 2.1 for predicting none. HSE06's thermodynamic levels in two silicate glasses failed against redox potentials in melts: under 80% of pairs were in order, and changes were worse than predicting none. A melt compensates each charge and these cells don't, and the errors follow the defect's charge, by about 1 eV for each unit.", "definitions": "A level is the Fermi level at which two relaxed charges are equal in energy, whatever barrier lies between them. A vertical level keeps the atoms of its first charge, and has no attraction between electron and hole. Each method's edges are its own highest filled and lowest empty levels of the same cell with nothing added. They can be tail states, and they and the film's own traps can lie on the miscoordinated atoms that a fast quench leaves. U is the level at which a charge gains an electron less that at which it loses one. It is given only at sites where every carrier is on or beside the defect, so its mean needn't be the difference of the mean levels. A carrier counts as spread if under about half of it lies in a sphere of 15 atoms' volume. So small a cell can't hold a shallow, hydrogen-like state. A state with no unpaired electron is spin-restricted. Each method has its own state of each charge, which is the lowest that it found, except that one with a spread carrier has to be 0.7 eV lower to count, and one with a carrier trapped elsewhere 0.5 eV. Charges that weren't tried can be lower, as the film itself can trap further carriers. A bond is any contact within 0.45 Å of the covalent radii's sum that no third atom bridges at over 80°. Formation energies have the Fermi level at the method's own valence edge, and exchange atoms with hcp Zn. They leave out what the glass itself gained, where undoing the defect shows a gain. That as first relaxed is of the vacancy where it was made, with no search. An atom's spin or share is that in its Voronoi cell.", "charges_tried": ["0", "−1", "−2"], "site": "1 of 6", "place_angstrom": [10.29, 5.62, 5.32], "bonds_of_the_Zn_that_was_there_in_r2scan": "O at 1.97, O at 1.97, O at 1.99, O at 2.03 Å", "the_host_cells_atoms_by_number_of_bonds_in_r2scan": {"Ga": {"4": 6, "5": 8, "6": 1}, "In": {"5": 6, "6": 9}, "O": {"2": 1, "3": 20, "4": 38, "5": 1}, "Zn": {"4": 11, "5": 3, "6": 1}}, "structure_before_relaxing_made_from_the_r2scan_host": {"lattice_angstrom": [[10.942, -0.154, -0.306], [-0.154, 10.827, 0.158], [-0.302, 0.157, 10.75]], "positions_angstrom": {"Ga1": [3.92, 10.62, 8.98], "Ga2": [4.67, 2.75, 1.48], "Ga3": [8.18, 0.43, 5.32], "Ga4": [5.01, 9.77, 6.33], "Ga5": [0.41, 10.18, 9.8], "Ga6": [4.98, 7.7, 8.51], "Ga7": [7.88, 6.59, 10.1], "Ga8": [2.89, 10.76, 1.01], "Ga9": [5.82, 5.01, 3.67], "Ga10": [0.45, 5.38, 10.34], "Ga11": [8.26, 3.6, 6.56], "Ga12": [8.92, 6.56, 2.73], "Ga13": [6.26, 7.88, 3.9], "Ga14": [7.44, 6.81, 6.64], "Ga15": [8.37, 9.06, 1.46], "In16": [-0.2, 1.94, 5.29], "In17": [5.55, 2.37, 5.08], "In18": [5.66, 10.84, 2.97], "In19": [5.35, 5.43, 0.11], "In20": [1.69, 7.91, 7.05], "In21": [1.86, 0.28, 6.72], "In22": [2.35, 1.67, 3.27], "In23": [3.07, 6.03, 2.58], "In24": [0.12, 4.09, 2.6], "In25": [2.75, 7.51, -0.29], "In26": [2.45, 4.02, 5.53], "In27": [0.57, 8.9, 2.4], "In28": [7.82, 9.44, 8.82], "In29": [8.68, 3.73, 10.2], "In30": [10.15, 1.23, 0.97], "O31": [9.84, 9.07, 9.24], "O32": [10.08, 5.34, 3.38], "O33": [4.79, 6.64, 4.02], "O34": [7.09, 9.92, 10.76], "O35": [3.82, 6.34, 9.24], "O36": [3.52, 3.52, 7.54], "O37": [9.29, 3.31, 8.1], "O38": [1.39, 9.42, 11.23], "O39": [9.79, 8.13, 3.26], "O40": [4.58, 4.26, 5.17], "O41": [9.6, 5.67, 9.81], "O42": [1.33, 4.12, 9.21], "O43": [6.87, 3.57, 4.03], "O44": [8.33, 0.29, 7.45], "O45": [0.33, 1.56, 7.42], "O46": [2.93, 1.9, 1.26], "O47": [1.66, 6.07, 0.93], "O48": [4.3, 7.04, 1.15], "O49": [4.81, 9.42, 4.46], "O50": [6.53, 3.07, 7.01], "O51": [3.78, 11.0, 7.17], "O52": [2.11, 4.25, 3.4], "O53": [8.77, 2.26, 5.42], "O54": [2.21, -0.34, 2.62], "O55": [9.93, 10.03, 1.48], "O56": [2.04, 1.89, 5.3], "O57": [8.43, 5.36, 6.09], "O58": [6.29, 0.52, 5.81], "O59": [7.02, 4.96, 10.36], "O60": [2.82, 0.84, 9.75], "O61": [5.72, 6.28, 7.21], "O62": [6.14, 7.41, 10.08], "O63": [4.22, 3.69, 10.53], "O64": [6.76, 8.94, 2.45], "O65": [2.45, 5.96, 6.43], "O66": [1.06, 6.87, 9.0], "O67": [7.18, 8.17, 5.47], "O68": [4.83, 4.52, 2.15], "O69": [5.95, 9.24, 7.88], "O70": [6.26, 1.79, 1.43], "O71": [7.18, 6.3, 3.23], "O72": [4.48, 1.68, 3.42], "O73": [1.47, 9.47, 5.53], "O74": [0.13, 1.08, 10.25], "O75": [8.47, 7.42, 11.72], "O76": [7.66, 0.65, 3.5], "O77": [-0.36, 7.47, 6.56], "O78": [9.75, 10.63, 5.23], "O79": [3.97, 8.96, 9.68], "O80": [1.44, 9.65, 8.36], "O81": [11.18, 1.84, 2.84], "O82": [5.44, 1.08, 9.13], "O83": [4.58, 10.18, 1.33], "O84": [0.31, 4.06, 5.92], "O85": [2.0, 7.68, 3.3], "O86": [8.15, 7.33, 8.29], "O87": [9.11, 3.06, 1.6], "O88": [3.84, 8.24, 6.88], "O89": [8.72, 1.49, -0.64], "O90": [0.32, 3.55, 0.58], "Zn91": [0.23, 3.51, 7.78], "Zn92": [1.79, 2.4, -0.31], "Zn93": [9.68, 1.3, 8.42], "Zn94": [5.19, 4.44, 7.19], "Zn95": [7.72, 2.47, 2.73], "Zn96": [6.65, 0.99, 10.67], "Zn97": [2.66, 5.19, 8.29], "Zn98": [6.65, 1.21, 7.69], "Zn99": [10.31, 8.85, 5.02], "Zn100": [5.57, 8.6, 0.63], "Zn101": [4.0, 2.49, 9.1], "Zn102": [2.89, 9.17, 4.14], "Zn103": [4.2, 6.64, 5.83], "Zn104": [10.15, 7.34, 8.29]}}, "gap_in_hse06_ev": 2.77, "gap_in_r2scan_ev": 1.57, "levels": [{"charges": "0/−1", "above_valence_edge_in_hse06_ev": 2.27, "below_conduction_edge_in_hse06_ev": 0.5, "above_valence_edge_in_r2scan_ev": 1.1}, {"charges": "−1/−2", "above_valence_edge_in_hse06_ev": 1.34, "below_conduction_edge_in_hse06_ev": 1.43, "above_valence_edge_in_r2scan_ev": 0.5}, {"charges": "0/−2", "above_valence_edge_in_hse06_ev": 1.8, "below_conduction_edge_in_hse06_ev": 0.97, "above_valence_edge_in_r2scan_ev": 0.8}], "vertical_levels": [{"from_charge": "−1", "to_charge": "−2", "above_valence_edge_in_hse06_ev": 2.63, "below_conduction_edge_in_hse06_ev": 0.14}, {"from_charge": "−2", "to_charge": "−1", "above_valence_edge_in_hse06_ev": 0.39, "below_conduction_edge_in_hse06_ev": 2.38}], "u_by_charge_in_hse06_ev": {"−1": -0.94}, "neutral_formation_energy_as_first_relaxed_in_r2scan_ev": 6.3, "states_in_hse06": [{"charge": "0", "unpaired_electrons": 0, "carriers": "on or beside the defect", "lowest_of_the_charges_tried_at_fermi_levels": "below 1.80 eV", "formation_energy_in_r2scan_ev": 5.61, "new_bonds_between_anions": ["O32–O39 at 1.45 Å"], "other_minima": [{"uncorrected_energy_over_this_in_hse06_ev": 1.14, "unpaired_electrons": 2, "carriers": "some trapped elsewhere in the film"}, {"uncorrected_energy_over_this_in_hse06_ev": 1.24, "unpaired_electrons": 2, "carriers": "some trapped elsewhere in the film"}], "unpaired_electrons_tried_in_either_method": [0, 2], "starts": {"HSE06": 4, "r²SCAN": 26}, "largest_force_ev_per_angstrom": 0.018, "relaxed_positions_of_atoms_that_moved_over_0.15_angstrom": {"Ga2": [4.57, 2.84, 1.32], "Ga3": [8.15, 0.5, 4.99], "Ga9": [5.72, 4.9, 3.69], "Ga12": [8.62, 5.88, 2.38], "Ga15": [8.35, 8.9, 1.43], "In20": [1.6, 8.0, 6.86], "In24": [0.18, 4.24, 2.71], "In27": [0.73, 8.74, 2.39], "In29": [8.82, 3.77, 10.32], "In30": [10.31, 0.91, 1.17], "O31": [9.85, 9.0, 9.4], "O32": [10.18, 6.23, 3.32], "O37": [9.25, 3.19, 8.23], "O39": [10.17, 7.68, 3.32], "O43": [6.77, 3.42, 3.89], "O44": [8.3, 0.38, 7.97], "O49": [4.99, 9.33, 4.49], "O51": [3.9, 11.09, 7.22], "O55": [9.94, 9.75, 1.73], "O57": [8.25, 5.21, 6.11], "O58": [6.44, 0.46, 5.75], "O63": [4.16, 3.78, 10.42], "O67": [7.55, 8.02, 5.3], "O69": [6.05, 9.17, 7.77], "O70": [6.07, 1.82, 1.42], "O71": [7.02, 6.16, 3.12], "O72": [4.41, 1.33, 3.68], "O73": [1.73, 9.62, 5.49], "O75": [8.39, 7.28, 11.71], "O76": [7.73, 0.72, 3.21], "O77": [-0.41, 7.78, 6.77], "O78": [9.63, 10.53, 5.16], "O84": [0.29, 3.91, 5.85], "O85": [2.24, 7.73, 3.31], "O87": [9.06, 4.12, 2.01], "O89": [8.62, 1.8, 0.44], "Zn91": [0.15, 3.64, 7.72], "Zn93": [9.87, 1.26, 8.35], "Zn95": [7.71, 2.57, 2.42], "Zn99": [9.61, 8.57, 5.12], "Zn102": [3.04, 9.27, 4.12]}}, {"charge": "−1", "unpaired_electrons": 1, "carriers": "on or beside the defect", "formation_energy_in_r2scan_ev": 6.71, "correction_included_in_hse06_ev": 0.33, "atoms_with_most_spin": [{"atom": "O77", "spin": 0.92, "from_where_the_vacancy_was_made_angstrom": 2.4, "bonds": "Zn at 2.00, Zn at 2.12, In at 2.25 Å"}], "other_minima": [{"uncorrected_energy_over_this_in_hse06_ev": -0.05, "unpaired_electrons": 1, "carriers": "some trapped elsewhere in the film"}], "unpaired_electrons_tried_in_either_method": [1], "starts": {"HSE06": 3, "r²SCAN": 13}, "largest_force_ev_per_angstrom": 0.02, "relaxed_positions_of_atoms_that_moved_over_0.15_angstrom": {"O32": [10.38, 5.57, 2.96], "O39": [9.59, 8.19, 3.16], "O47": [1.75, 6.03, 0.82], "O67": [7.44, 8.15, 5.4], "O77": [-0.58, 7.87, 6.74], "O84": [0.37, 3.88, 5.83], "Zn99": [9.42, 8.74, 5.0], "Zn104": [10.14, 7.32, 8.5]}}, {"charge": "−2", "unpaired_electrons": 0, "lowest_of_the_charges_tried_at_fermi_levels": "above 1.80 eV", "formation_energy_in_r2scan_ev": 7.2, "correction_included_in_hse06_ev": 0.96, "unpaired_electrons_tried_in_either_method": [0], "starts": {"HSE06": 2, "r²SCAN": 8}, "largest_force_ev_per_angstrom": 0.025, "relaxed_positions_of_atoms_that_moved_over_0.15_angstrom": {"In20": [1.55, 7.93, 6.91], "In27": [0.54, 8.94, 2.55], "O32": [10.37, 5.55, 2.98], "O39": [9.6, 8.2, 3.19], "O57": [8.18, 5.33, 6.03], "O67": [7.44, 8.16, 5.41], "O73": [1.63, 9.51, 5.48], "O77": [-0.49, 7.78, 6.73], "O84": [0.36, 3.87, 5.82], "Zn99": [9.6, 8.67, 5.11]}}]}